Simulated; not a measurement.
{"formula": "MgTe", "space_group": "F-43m", "property": "point defect", "of": {"defect": "Al on Mg's site"}, "method": {"name": "r²SCAN+rVV10 supercell at one k-point, searched from several starting structures in PBEsol, corrected for its size, and set against HSE06's band edges", "program": "VASP 6.6.1, with our DFT code for the band edges and the permittivity, and pydefect 0.10.1 for the correction", "known_error": "Twenty donors' levels were 0.15 eV from measured ones on average, but the seven deeper than 0.1 eV were 0.4 off and the worst 1.4; formation energies were 0.5 eV off for Schottky and Frenkel pairs, nearly all in halides, and a like calculation of neutral oxygen vacancies was 0.8 eV off."}, "notes": ["Charges from +1 to −3 were calculated, in a supercell of 54 atoms whose images lie 13.7 Å apart. There, at one mean-value k-point, away from Γ, VASP relaxed 16 defect structures with PBEsol, and then, with r²SCAN+rVV10, the best at each charge that the defect held. A relaxation stops, often at its first step in the second functional, once it is predicted to gain under 4 meV more in the first or 8 meV in the second, and that gain is counted. One that runs out of steps may have up to 50 meV left. The size correction (after Kumagai and Oba) uses a static permittivity of 7.2.", "The remaining notes are on the crystal's structure and ground state.", "The gap in r²SCAN+rVV10 is typically 20 to 30% too narrow, by our tests.", "With spin–orbit coupling a gap in r²SCAN+rVV10 is usually too narrow, so it needn't be nearer the real one than the gap without."], "caution": "Some of these results are doubtful; see the notes after them.", "structure": {"cell": {"a": 6.441}, "sites": [["Mg", "4a", 0, 0, 0], ["Te", "4c", 0.25, 0.25, 0.25]], "relaxed_in": "r²SCAN+rVV10", "starting_structure": "a calculated one from the Open Quantum Materials Database"}, "values": {"host_band_gap_eV": 3.33, "stable_charges": null, "transition_levels": [{"charges": "+1/0", "above_valence_band_eV": null, "below_conduction_band_eV": null}, {"charges": "0/-1", "above_valence_band_eV": null, "below_conduction_band_eV": null}], "formation_energy_with_fermi_level_at_valence_band_top_eV": {"+1": -1.42, "0": null, "-1": 4.03}, "formation_energy_with_fermi_level_in_mid_gap_eV": null, "growth_for_these_energies": {"favours_the_defect": "most", "chemical_potentials_from_elements_at_0_K_eV": {"Al": 0.0, "Mg": -1.14}, "in_equilibrium_with": ["elemental Al", "solid MgAl₂Te₄ (structure by analogy)"]}, "unpaired_electrons": {"+1": 0, "0": 1, "-1": 0}}, "ground_state": {"method": "r²SCAN+rVV10", "program": "our DFT code", "energy_above_hull_meV_per_atom": 0, "magnetic_order": "none"}, "notes_on_the_results": {"notes": ["Aligned by the mean electrostatic potential, HSE06's valence-band top lies 0.27 eV below r²SCAN+rVV10's, and its conduction-band bottom 0.02 eV below r²SCAN+rVV10's, whose gap is 3.08 eV with the supercell's settings. These values leave out spin–orbit coupling, which narrows the ground state's gap by 0.26 eV. Unless it is said below, a deep level stays put while those edges move, so its depth changes by that edge's shift.", "The charges' crossing (+1/−1) lies 2.72 eV above the valence-band top.", "At a charge of +1, it has 4 Te at 2.66 Å, where Mg had 4 Te at 2.79 Å. At a charge of −1, it has 3 Te at 2.81 Å and 3 Mg at 3.08 to 3.16 Å, where Mg had 4 Te at 2.79 Å (of which 1 Te is now 4.53 Å away), and lies 1.9 Å off the site. At a charge of 0 the defect has the localised electron. 35% of its orbital is on one Al, with 53% in all on four Te nearby. The Al's 4 bonds to Te, of 2.66 Å, lengthen by 0.15 Å.", "The following capture's numbers are only for information, and aren't settled, since the energy of one of its two charges isn't. At a charge of 0 the defect can capture a hole from the valence-band top, which frees 2.38 eV. The atoms then move, by 4.6 amu^½ Å in mass-weighted distance, and give 0.56 eV to phonons, so the emission peaks at 1.82 eV. Of that relaxation, 0.09 eV is the correction for the cell's size, mostly for the ions' polarisation beyond it. The motion and its forces are only those within the cell. By the forces that set off that motion, the phonons' mean energy is 21 meV, and so the Huang–Rhys factor is 26. That makes the band 0.26 eV wide at half its height in the cold, and 0.41 eV at 300 K. The two states' parabolas cross 1.5 eV up, which is the classical barrier to capture without light. Any error in HSE06's gap passes into these energies.", "At a charge of 0 the electron is loosely trapped. In our tests such ones came out up to 1.1 eV deeper than in HSE06, so that charge's energy and levels aren't settled. That charge may be the lowest in mid-gap, so the energy there isn't settled.", "These numbers aren't settled, and are only for information. The charges that came out stable are +1, 0 and −1. With the Fermi level at the valence-band top, the formation energy came out at 0.96 eV at a charge of 0. A localised carrier's energy is from an orbital of the distorted cell without it, and moves with its band edge from r²SCAN to HSE06. Counted from the valence-band top, the runs put the level (+1/0) at 2.38 eV and the level (0/−1) at 3.07 eV. In mid-gap the formation energy came out at 0.24 eV.", "With the Fermi level at the valence-band top, the formation energy is 12.26 eV at a charge of −3. By these runs that charge is never stable, and in a larger cell the defect may not keep it.", "With the Fermi level less than 1.42 eV above the valence-band top its energy is below zero, so it would form until it had pushed the Fermi level back.", "Only the nearest neighbours are listed, so longer bonds may be left out. HSE06 often makes so wide a gap too narrow, by a few tenths of an eV or, in the widest, by over 2 eV, so levels may lie further from one edge or both than is given, and one just inside the true gap may be missed. The edges' error also passes into the formation energies of charged states, and of those with a shallow or localised carrier."]}, "run_times": {"this_property": ["Our DFT code, r²SCAN single point, 2 runs (2 atoms): 3 s (5×5×5 k-mesh) and 4 s (8×8×8 k-mesh) on 4 vCPUs (Intel Xeon).", "Our DFT code, r²SCAN single point with band energies, 3 runs (2 atoms): from 3 s (5×5×5 k-mesh, bands at 11 k-points) to 6 s (7×7×7 k-mesh, bands at 4 k-points) on 4 vCPUs, summing to 13 s.", "Our DFT code, HSE06 single point (2 atoms, 4×4×4 k-mesh): 6 s on 16 vCPUs (AMD EPYC).", "Our DFT code, r²SCAN DFPT Γ-point phonons, permittivity and Born charges with their ground state (2 atoms, 5×5×5 k-mesh, further k-points of its own for the field's response): 11 s on 4 vCPUs (AMD EPYC).", "pydefect, finite-size charge corrections, 23 runs: 2 to 3 s each on 4 vCPUs, summing to 54 s.", "Its runs, timed or not, include those on the perfect crystal, and any on an element, but not those behind its hull of competing phases."]}}